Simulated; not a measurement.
{"formula": "Ba3AgF7", "space_group": "Cmcm", "property": "effective masses", "method": {"name": "r²SCAN without spin–orbit coupling or phonons, as the bare bands' conductivity masses, averaged over each edge's carriers at 300 K", "program": "The DFT code and BoltzTraP2 26.3.1", "known_error": "We have no test on bands as narrow as its holes', whose masses depend strongly on the functional, and whose real carriers often hop as small polarons, while in our tests the electrons' masses of 12 semiconductors were 8% off HSE06's."}, "notes": ["A carrier's mass is the harmonic mean over directions.", "The distance to the next band is the least at one k-point, among the states within 0.1 eV of the edge.", "Values are capped at 50 mₑ. A heavier mass is only rough, and the interpolation's noise can make it far too light.", "Coordinates of k are in the reciprocal axes of the conventional cell.", "The remaining notes are on the crystal's structure and ground state.", "r²SCAN puts Cu's and Ag's filled d levels too high, so such a compound's gap is typically 1 to 2 eV too narrow, and can close."], "caution": "The crystal's structure or ground state is in some doubt; see the notes after the results.", "values": {"electron_mass_mₑ": 0.64, "electron_masses_by_direction_mₑ": {"along c": 0.61, "along b": 0.65, "along a": 0.66}, "electron_density_of_states_mass_mₑ": 0.62, "effective_density_of_conduction_states_at_300_K_per_cm3": 1.2e+19, "conduction_bottom_at": "Γ", "distance_to_the_next_conduction_band_eV": 1.79, "hole_mass_mₑ": 5.2, "hole_masses_by_direction_mₑ": {"along c": 1.8, "along a": "over 50", "along b": "over 50"}, "hole_density_of_states_mass_mₑ": 11, "effective_density_of_valence_states_at_300_K_per_cm3": 9.1e+20, "valence_top_at": "zone-boundary point k = (1, 0, 0)", "distance_to_the_next_valence_band_eV": 0.27}, "structure": {"cell": {"a": 12.986, "b": 7.383, "c": 8.133}, "sites": [["Ag", "4a", 0, 0, 0], ["Ba", "4b", 0, 0.5, 0], ["Ba", "8g", 0.2041, 0.1261, 0.25], ["F", "4c", 0, 0.156, 0.25], ["F", "8g", 0.1248, 0.4539, 0.25], ["F", "16h", 0.1472, 0.1992, 0.5616]], "relaxed_in": "r²SCAN", "starting_structure": "a calculated one from the Alexandria database"}, "ground_state": {"method": "r²SCAN", "program": "dft", "energy_above_hull_meV_per_atom": 79, "magnetic_order": "none"}, "notes_on_the_results": {"notes": ["Holes, whose edge lies at the zone-boundary point k = (1, 0, 0): 1.77 mₑ along c, 92 along a and 220 along b, with a harmonic mean of 5.17. Their density-of-states mass, with all bands and valleys, is 10.9 mₑ. At the edge's own wavevector, the next band lies 0.39 eV lower. Among the states within 0.1 eV of the edge, that vertical distance falls to about 0.27 eV.", "The remaining notes are on the crystal's structure and ground state.", "The crystal's relaxation moved far from the starting structure."]}, "run_times": {"this_property": ["r²SCAN single point with band energies, 5 runs (22 atoms, 3×3×3 k-mesh): from 9 s (bands at 36 k-points) to 32 s (bands at 320 k-points) on 16 vCPUs (AMD EPYC), summing to 1.9 min.", "r²SCAN single point with band energies (22 atoms, 3×3×3 k-mesh, bands at 1 k-point): 13 s on 4 vCPUs (AMD EPYC).", "BoltzTraP2, band interpolation and Boltzmann transport (22 atoms, 5 bands, 436 irreducible k-points): 3 s on 4 vCPUs (AMD EPYC).", "Together these used 31 vCPU-minutes."]}}